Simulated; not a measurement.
{"formula": "Sr2GaAlS5", "space_group": "Cmc2_1", "property": "electric field gradients and quadrupole couplings", "method": {"name": "r²SCAN", "program": "dft", "known_error": "In our tests on 74 crystals, 83 quadrupole couplings of various elements lay typically 10% from the measured ones, and within 25% four times in five, though small ones can be far off."}, "notes": ["The gradients are for atoms at rest. Vzz is the tensor's principal value of largest size. A coupling is the size of eQVzz/h, for the isotope's tabulated quadrupole moment Q (Stone, IAEA, INDC(NDS)-0833, 2021). A site's number counts its element's sites in the structure's order.", "The remaining notes are on the crystal's structure and ground state.", "The gap in r²SCAN is typically 20 to 30% too narrow, by our tests."], "caution": "Some of these results are doubtful; see the notes after them.", "structure": {"cell": {"a": 3.729, "b": 17.856, "c": 12.011}, "sites": [["Sr", "4a", 0, 0.1155, 0], ["Sr", "4a", 0, 0.1249, 0.3768], ["Ga", "4a", 0, 0.4378, 0.232], ["Al", "4a", 0, 0.2247, 0.6558], ["S", "4a", 0, 0.045, 0.6249], ["S", "4a", 0, 0.2848, 0.0244], ["S", "4a", 0, 0.3125, 0.2875], ["S", "4a", 0, 0.3494, 0.6849], ["S", "4a", 0, 0.4955, 0.3961]], "relaxed_in": "r²SCAN", "starting_structure": "a calculated one from the Alexandria database"}, "values": {"sites": {"Sr1": {"Vzz_1e21_V_per_m2": -6.37, "asymmetry": 0.2, "isotope": "87Sr", "quadrupole_coupling_size_MHz": 47.0, "highest_NQR_line_MHz": 7.81}, "Sr2": {"Vzz_1e21_V_per_m2": 1.64, "asymmetry": 0.33, "isotope": "87Sr", "quadrupole_coupling_size_MHz": 12.1, "highest_NQR_line_MHz": 1.99}, "Ga": {"Vzz_1e21_V_per_m2": 4.19, "asymmetry": 0.84, "isotope": "69Ga", "quadrupole_coupling_size_MHz": 17.3, "highest_NQR_line_MHz": 9.63}, "Al": {"Vzz_1e21_V_per_m2": 0.85, "asymmetry": 0.5, "Vzz_axis": "at 69° to its shortest bond (to S)", "isotope": "27Al", "quadrupole_coupling_size_MHz": 3.0, "highest_NQR_line_MHz": 0.863}, "S1": {"Vzz_1e21_V_per_m2": 9.32, "asymmetry": 0.89, "isotope": "33S", "quadrupole_coupling_size_MHz": 15.6, "highest_NQR_line_MHz": 8.8}, "S2": {"Vzz_1e21_V_per_m2": 7.47, "asymmetry": 0.74, "isotope": "33S", "quadrupole_coupling_size_MHz": 12.5, "highest_NQR_line_MHz": 6.82}, "S3": {"Vzz_1e21_V_per_m2": -4.94, "asymmetry": 0.06, "isotope": "33S", "quadrupole_coupling_size_MHz": 8.3, "highest_NQR_line_MHz": 4.15}, "S4": {"Vzz_1e21_V_per_m2": 5.74, "asymmetry": 0.88, "isotope": "33S", "quadrupole_coupling_size_MHz": 9.63, "highest_NQR_line_MHz": 5.4}, "S5": {"Vzz_1e21_V_per_m2": 9.65, "asymmetry": 0.33, "isotope": "33S", "quadrupole_coupling_size_MHz": 16.2, "highest_NQR_line_MHz": 8.25}}}, "ground_state": {"method": "r²SCAN", "program": "dft", "energy_above_hull_meV_per_atom": 82, "magnetic_order": "none"}, "notes_on_the_results": {"notes": ["By Löwdin's projections, Al's p orbital along the axis of Vzz holds 0.53 electrons, and the two across it 0.54 each on average. These counts move charge from anions to cations, so they compare only between sites with like neighbours, and to about 0.03 electron. In our tests an imbalance of under 0.2 electron followed the gradient poorly.", "Where the asymmetry is near 1, Vzz's sign and axis say little."]}, "run_times": {"this_property": ["r²SCAN single point with electric field gradients (18 atoms, 120 k-points): 32 s on 4 vCPUs (AMD EPYC).", "r²SCAN single point (18 atoms, 120 k-points): 45 s on 4 vCPUs (AMD EPYC).", "Together these used 5.1 vCPU-minutes."]}}